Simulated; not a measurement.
{"formula": "RbSrMnBr5", "space_group": "C2/c", "property": "electric field gradients and quadrupole couplings", "method": {"name": "r²SCAN+U+rVV10 (U = 1.7 eV on Mn)", "program": "dft", "known_error": "In our tests on 74 crystals, none a known magnet or with a U, 83 quadrupole couplings lay typically 10% from the measured ones, but small ones can be far off, and in four salts with nearly degenerate d orbitals Fe's Mössbauer splittings were mostly 1.6 to 3 times too large."}, "notes": ["The gradients are for atoms at rest. Vzz is the tensor's principal value of largest size. A coupling is the size of eQVzz/h, for the isotope's tabulated quadrupole moment Q (Stone, IAEA, INDC(NDS)-0833, 2021). A site's number counts its element's sites in the structure's order.", "The gradients are those of the magnetic state, whose order, uneven filling of the orbitals or slight distortion can give a site a gradient or an asymmetry that the structure's symmetry forbids. Where it makes a site's atoms differ, the largest is given. An NQR line leaves out the hyperfine field of that order, which would split it.", "The remaining notes are on the crystal's structure and ground state.", "In our tests on five chlorides and bromides, the gap in r²SCAN with a U was up to 1.5 eV too narrow.", "r²SCAN+U+rVV10 can choose the wrong magnetic order, or give one to a crystal that really has none."], "caution": "Some of these results are doubtful; see the notes after them.", "values": {"sites": {"Rb": {"Vzz_1e21_V_per_m2": 4.05, "asymmetry": 0.3, "isotope": "87Rb", "quadrupole_coupling_size_MHz": 13.1, "highest_NQR_line_MHz": 6.63}, "Sr": {"Vzz_1e21_V_per_m2": -5.79, "asymmetry": 0.11, "isotope": "87Sr", "quadrupole_coupling_size_MHz": 42.7, "highest_NQR_line_MHz": 7.11}, "Mn": {"Vzz_1e21_V_per_m2": -1.43, "asymmetry": 0.98, "isotope": "55Mn", "quadrupole_coupling_size_MHz": 11.4, "highest_NQR_line_MHz": 3.03}, "Br1": {"Vzz_1e21_V_per_m2": -4.31, "asymmetry": 0.59, "Vzz_axis": "at 84° to its shortest bond (to Sr)", "isotope": "79Br", "quadrupole_coupling_size_MHz": 32.2, "highest_NQR_line_MHz": 17.0}, "Br2": {"Vzz_1e21_V_per_m2": 14.8, "asymmetry": 0.26, "Vzz_axis": "towards a neighbouring Mn", "isotope": "79Br", "quadrupole_coupling_size_MHz": 110, "highest_NQR_line_MHz": 55.7}, "Br3": {"Vzz_1e21_V_per_m2": 14.5, "asymmetry": 0.17, "Vzz_axis": "towards a neighbouring Mn", "isotope": "79Br", "quadrupole_coupling_size_MHz": 108, "highest_NQR_line_MHz": 54.4}}}, "structure": {"cell": {"a": 9.537, "b": 13.017, "c": 10.379, "beta": 112.29}, "sites": [["Rb", "4e", 0, 0.3561, 0.25], ["Sr", "4a", 0, 0, 0], ["Mn", "4e", 0, 0.683, 0.25], ["Br", "4e", 0, 0.102, 0.25], ["Br", "8f", 0.1288, 0.2092, 0.6271], ["Br", "8f", 0.1723, 0.4294, 0.9457]], "relaxed_in": "r²SCAN+U+rVV10 (U = 1.7 eV on Mn)", "starting_structure": "a calculated one from the Alexandria database"}, "ground_state": {"method": "r²SCAN+U+rVV10", "program": "dft", "energy_above_hull_meV_per_atom": 78, "magnetic_order": "ferromagnetic", "kind_of_order_is_decided_in_this_method": false}, "notes_on_the_results": {"notes": ["By Löwdin's projections, Br1's p orbital along the axis of Vzz holds 1.87 electrons, and the two across it 1.83 each on average; Br2's p orbital along the axis of Vzz holds 1.79 electrons, and the two across it 1.90 each on average; Br3's p orbital along the axis of Vzz holds 1.79 electrons, and the two across it 1.91 each on average. These counts move charge from anions to cations, so they compare only between sites with like neighbours, and to about 0.03 electron. In our tests an imbalance of under 0.2 electron followed the gradient poorly.", "Where the asymmetry is near 1, Vzz's sign and axis say little.", "The remaining notes are on the crystal's structure and ground state.", "The magnetic order is undecided, since the lowest states are too close to rank with confidence.", "The gap depends on the order: in r²SCAN+U+rVV10 and on the same k-points, another state, with opposed spins and no net moment, has a gap that is 0.28 eV wider."]}, "run_times": {"this_property": ["r²SCAN+U+rVV10 single point with electric field gradients (16 atoms, 84 k-points, spin-polarised): 44 s on 16 vCPUs (Intel Xeon).", "r²SCAN+U+rVV10 single point (16 atoms, 84 k-points, spin-polarised): 57 s on 16 vCPUs (Intel Xeon).", "Together these used 27 vCPU-minutes."]}}